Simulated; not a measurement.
{"formula": "FrCr3Se3", "space_group": "P6_3/m", "property": "magnetic ordering temperature, exchange couplings and magnons", "method": {"name": "r²SCAN linear response, with a classical Monte Carlo", "program": "The DFT code and UppASD 6.0.2"}, "notes": ["The spins are turned slightly, with all the electrons free to relax, and the energy is mapped on E = −Σ J e·e over pairs of unit vectors, so a positive J favours parallel spins.", "The magnons are from linear spin-wave theory without anisotropy.", "The Curie–Weiss temperature is much rougher than an ordering temperature, and can have the wrong sign where couplings compete.", "A coupling's neighbours are the number of such pairs that an atom of its first site has, on average.", "With the same couplings, quantum spins S would have mean-field and Curie–Weiss temperatures (S + 1)/S times as large as these classical ones.", "The values leave out spin–orbit coupling.", "The remaining notes are on the crystal's structure and ground state.", "Nearly all the compounds of Fr from which the hull is built are copies of like elements' compounds, so a missing competing phase is likelier than usual.", "r²SCAN can choose the wrong magnetic order, or give one to a crystal that really has none."], "caution": "Some of these results are doubtful; see the notes after them.", "structure": {"cell": {"a": 9.784, "c": 4.548}, "sites": [["Fr", "2c", "1/3", "2/3", 0.25], ["Cr", "6h", 0.0286, 0.1908, 0.25], ["Se", "6h", 0.3201, 0.2713, 0.25]], "relaxed_in": "r²SCAN", "starting_structure": "a guess, made by putting other elements into another crystal's structure, with its cell estimated from like compounds, by learned potentials and a fit to DFT's volumes"}, "values": {"neel_temperature_K": null, "mean_field_temperature_K": 890, "curie_weiss_temperature_K": -1320, "model_keeps_the_order": true, "magnon_bandwidth_meV": 202, "fastest_magnon_speed_km_per_s": 66, "slowest_magnon_speed_km_per_s": 6.6, "mean_spins_with_what_they_induce_μB": {"Cr": 3.5}, "chief_couplings": [{"pair": "Cr–Cr", "distance_Å": 2.87, "neighbours": 4, "spins": "opposed", "J_meV": -70.4}, {"pair": "Cr–Cr", "distance_Å": 3.02, "neighbours": 2, "spins": "parallel", "J_meV": -45.4}, {"pair": "Cr–Cr", "distance_Å": 4.16, "neighbours": 2, "spins": "opposed", "J_meV": -4.5}, {"pair": "Cr–Cr", "distance_Å": 4.55, "neighbours": 2, "spins": "parallel", "J_meV": 16.6}, {"pair": "Cr–Cr", "distance_Å": 6.74, "neighbours": 2, "spins": "opposed", "J_meV": -0.23}]}, "ground_state": {"method": "r²SCAN", "program": "dft", "energy_above_hull_meV_per_atom": 0, "magnetic_order": "antiferromagnetic"}, "notes_on_the_results": {"notes": ["In this calculation it is an insulator.", "All of one atom's couplings add up to: Cr +230 meV. In such a sum each counts as positive where it favours this order. The model fades them out between 7 and 14 Å, and each sum is of the faded ones, though the chief couplings are given whole. In the model, parallel spins lie 286 meV per spin above this order, with the structure held.", "In the model this order is stable against every small turn, so no spiral, canting or other order lies lower.", "In a classical Monte Carlo (UppASD) it orders at 152 K, against 890 K in mean field. Its couplings of over a twentieth of the strongest join the spins only into chains. The Monte Carlo's figure then rests on what little holds the order together, and on the shape of the sample that was simulated, so it isn't given as a value. Whether and where the real crystal orders would also depend on quantum fluctuations and on the anisotropy, which is left out.", "The response is on a k-mesh of 128 points, with a smearing of 0.05 eV.", "For Cr, Mn, Fe and Ni, r²SCAN's couplings are usually too strong (judging by Alaei et al., arXiv:2504.15764). Classical spins order too low, which partly hides that in the temperature.", "The remaining notes are on the crystal's structure and ground state.", "Without a U, the gap in r²SCAN of a compound with moments on an open d shell can be several times too narrow."]}, "run_times": {"this_property": ["r²SCAN single point (14 atoms, 54 k-points, spin-polarised, light settings): 84 s on 4 vCPUs (Intel Xeon).", "r²SCAN single point with exchange couplings (14 atoms, 128 k-points, spin-polarised): 5.4 min on 16 vCPUs (Intel Xeon).", "UppASD, classical Heisenberg Monte Carlo temperature scan with the model's ground state and spin waves (6 spins and 600 couplings per cell, supercells of some thousands of spins): 2.8 min on 2 vCPUs (AMD EPYC).", "Together these used 97 vCPU-minutes."]}}